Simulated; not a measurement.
{"formula": "Hf4MnCo3", "space_group": "Pmmm", "property": "plasma frequency and Fermi velocity", "method": {"name": "r²SCAN", "program": "The DFT code and BoltzTraP2 26.3.1", "known_error": "In our tests on 28 metals, its plasma frequencies missed the measured ones by 13% in the median and were mostly too high, most of all in the magnets Fe and FeSn, at 1.7 and 2.6 times the measured."}, "notes": ["BoltzTraP2 interpolated the bands from 288 irreducible k-points. The sums over the Fermi surface are at 300 K, without spin–orbit coupling. The plasma frequency is Drude's, unscreened. All electrons are taken to have one mean free path λ, which isn't calculated. Correlations that make electrons heavier are left out.", "These are the figures of the magnetic order that is given, and can change much with that order.", "The remaining notes are on the crystal's structure and ground state.", "r²SCAN puts the magnetic metals Cr, Fe and Co too low in energy beside many of their compounds, so one that has been made can seem unstable, most of all where that element is among its competing phases.", "r²SCAN can give a metal moments that are too large, or that the real one lacks, and can choose the wrong order."], "structure": {"cell": {"a": 3.157, "b": 4.472, "c": 8.922}, "sites": [["Hf", "1a", 0, 0, 0], ["Hf", "1c", 0, 0, 0.5], ["Hf", "2r", 0, 0.5, 0.2451], ["Mn", "1f", 0.5, 0.5, 0], ["Co", "1h", 0.5, 0.5, 0.5], ["Co", "2s", 0.5, 0, 0.2502]], "relaxed_in": "r²SCAN", "starting_structure": "a calculated one from the Alexandria database"}, "values": {"plasma_frequency_eV": 3.68, "rms_fermi_velocity_1e5_m_per_s": 4.81, "resistivity_times_mean_free_path_1e-16_ohm_m2": 18.7, "lowest_plasma_frequency_eV": 3.4, "highest_plasma_frequency_eV": 3.83, "resistivity_times_mean_free_path_along_best_axis_1e-16_ohm_m2": 17.0, "resistivity_times_mean_free_path_along_worst_axis_1e-16_ohm_m2": 22.8, "spin_polarisation_of_current_percent": 24}, "ground_state": {"method": "r²SCAN", "program": "dft", "energy_above_hull_meV_per_atom": 38, "magnetic_order": "ferromagnetic"}, "notes_on_the_results": {"notes": ["The plasma frequency is 3.83 eV along b, 3.79 along a and 3.40 along c, with a root mean square of 3.68.", "The resistivity times λ is 17.0 × 10⁻¹⁶ Ω m² along b, 17.4 along a and 22.8 along c, with a harmonic mean of 18.7.", "The mean plasma frequency is 2.90 eV for the majority spin and 2.26 eV for the minority spin, which add in squares. In these sums the two spins have 0.25 and 0.10 states per eV and atom, with root-mean-square velocities of 4.48 and 5.56 × 10⁵ m/s. With one relaxation time, the current's spin polarisation is 24%, in favour of the majority spin."]}, "run_times": {"this_property": ["r²SCAN single point with band energies, 3 runs (8 atoms, 704 k-points, spin-polarised): from 28 s (bands at 115 k-points) to 34 s (bands at 320 k-points) on 16 vCPUs (AMD EPYC), summing to 95 s.", "BoltzTraP2, band interpolation and Boltzmann transport, 2 runs (8 atoms): 7 s (14 bands, 115 irreducible k-points) and 10 s (15 bands, 288 irreducible k-points) on 4 vCPUs (AMD EPYC).", "Together these used 26 vCPU-minutes."]}}